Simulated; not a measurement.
{"formula": "SrSn2I6", "space_group": "C2/m", "property": "spin–orbit splittings at the band edges", "method": {"name": "r²SCAN with spin–orbit coupling", "program": "dft", "known_error": "In our tests on 11 semiconductors with no atom heavier than tellurium, r²SCAN's split-off energies were typically 5% under the measured ones (in Carrier and Wei, arXiv:cond-mat/0403409), while its gaps are usually too narrow, and its spin splittings have had only one test against measurement (Sakano et al., arXiv:1205.3005)."}, "notes": ["The bands, and so the gap, were made self-consistent with spin–orbit coupling, with no atom moved.", "The crystal has an inversion, which with time reversal keeps every level twofold, so no band's spins are split.", "Coordinates of k are in the reciprocal axes of the conventional cell.", "The remaining notes are on the crystal's structure and ground state.", "The gap of a halide in r²SCAN+rVV10 is typically 25 to 35% too narrow, by our tests.", "With spin–orbit coupling a gap in r²SCAN+rVV10 is usually too narrow, so it needn't be nearer the real one than the gap without."], "structure": {"cell": {"a": 19.247, "b": 4.57, "c": 8.811, "beta": 99.65}, "sites": [["Sr", "2a", 0, 0, 0], ["Sn", "4i", 0.3317, 0, 0.6609], ["I", "4i", 0.1725, 0, 0.0878], ["I", "4i", 0.1644, 0, 0.5919], ["I", "4i", 0.4998, 0, 0.7368]], "relaxed_in": "r²SCAN+rVV10", "starting_structure": "a calculated one from the Alexandria database"}, "values": {"r²SCAN_gap_without_the_coupling_eV": 2.48, "r²SCAN_gap_with_the_coupling_eV": 2.33, "valence_top_at": "near k = (0.83, 0.08, 0.33)", "conduction_bottom_at": "near k = (0.67, 0, −0.42)", "valence_spin_splitting_meV": 0, "valence_spin_splitting_coefficient_α_eV_Å": 0, "conduction_spin_splitting_meV": 0, "conduction_spin_splitting_coefficient_α_eV_Å": 0}, "ground_state": {"method": "r²SCAN+rVV10", "program": "dft", "energy_above_hull_meV_per_atom": 8, "magnetic_order": "none"}, "notes_on_the_results": {"notes": ["Without the coupling, neither edge is a threefold level that lies clear of the other bands, so no split-off energy is given."]}, "run_times": {"this_property": ["r²SCAN single point, 2 runs (9 atoms): 12 s (24 k-points) and 33 s (120 k-points) on 4 vCPUs (Intel Xeon).", "r²SCAN single point with band energies (9 atoms, 24 k-points, bands at 80 k-points): 12 s on 16 vCPUs (Intel Xeon).", "r²SCAN single point with band energies (9 atoms, 24 k-points, bands at 21 k-points): 21 s on 4 vCPUs (Intel Xeon).", "r²SCAN+SOC single point with band energies (9 atoms, 24 k-points, with a search for the band edges over many further k-points): 20 s on 16 vCPUs (Intel Xeon).", "Together these used 13 vCPU-minutes."]}}